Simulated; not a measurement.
{"formula": "Mo2Fe6P3", "space_group": "Pmmn", "property": "relaxed structure and formation energy", "method": {"name": "r²SCAN", "program": "dft", "known_error": "On magnetic metals in our tests, it missed measured formation enthalpies by 0.08 eV per atom and volumes by 2% on average. Its competing phases and elements may have used any of our builds. Put on one zero, their energies agreed within 0.13 meV per atom in nine of ten, but about one magnetic run in fifty ended in another state."}, "notes": ["A learned potential took the relaxation's first steps, and DFT finished it. No distortion of lower symmetry was looked for, except any that an order of spins or orbitals brings, so the crystal may be unstable against one.", "The hull is built from a list of measured and predicted phases of these elements, in the same method. Most of those were relaxed by a learned potential and then loosely by DFT, which in a few left the potential's cell as it was.", "In our tests the cohesive energies of 22 transition metals missed by 0.4 eV per atom on average, and a compound carries its elements' errors in proportion.", "The states at the Fermi level are averaged over about 0.1 eV.", "A label such as Fe1 counts that element's sites, in the structure's order.", "The formation energy is relative to bcc Mo, ferromagnetic bcc Fe and black P (measured enthalpies usually start from red P or else from white P, which lies higher).", "Our list of phases has no other structure of this formula, so none was compared.", "r²SCAN puts the magnetic metals Cr, Fe and Co too low in energy beside many of their compounds, so one that has been made can seem unstable, most of all where that element is among its competing phases. In our tests, the formation energies of CoSb, Co₂P, Zr₂Co, HfCo₂, FeGe, FeSi and Cr₃Si lay about 0.1 to 0.2 eV per atom above measured ones, but those of Pt's alloys with Cr or Fe (CrPt₃, FePt, FePt₃ and Fe₃Pt) lay about as far below.", "r²SCAN can give a metal moments that are too large, or that the real one lacks, and can choose the wrong order."], "caution": "Some of these results are doubtful; see the notes after them.", "structure": {"origin_choice": 2, "cell": {"a": 3.333, "b": 13.343, "c": 5.961}, "sites": [["Mo", "4e", 0.25, 0.0763, 0.1152], ["Fe", "2a", 0.25, 0.25, 0.7199], ["Fe", "2b", 0.25, 0.75, 0.9382], ["Fe", "4e", 0.25, 0.0412, 0.6259], ["Fe", "4e", 0.25, 0.6526, 0.5499], ["P", "2a", 0.25, 0.25, 0.2955], ["P", "4e", 0.25, 0.6185, 0.1679]], "relaxed_in": "r²SCAN", "before_relaxation": {"source": "a guess, made by putting other elements into another crystal's structure, and relaxing or resizing it with learned potentials", "space_group": "Pmmn", "origin_choice": 2, "cell": {"a": 3.605, "b": 12.848, "c": 5.778}, "sites": [["Mo", "4e", 0.25, 0.0782, 0.1239], ["Fe", "2a", 0.25, 0.25, 0.7424], ["Fe", "2b", 0.25, 0.75, 0.9246], ["Fe", "4e", 0.25, 0.0422, 0.6263], ["Fe", "4e", 0.25, 0.6525, 0.5419], ["P", "2a", 0.25, 0.25, 0.3146], ["P", "4e", 0.25, 0.6147, 0.1606]]}}, "values": {"formation_energy_eV_per_atom": -0.291, "energy_above_hull_meV_per_atom": 62, "cohesive_energy_eV_per_atom": 4.78, "band_gap_eV": 0.0, "states_at_fermi_level_per_eV_per_atom": 0.56, "unenhanced_sommerfeld_coefficient_mJ_per_K2_per_mol_of_atoms": 1.32, "density_g_per_cm3": 7.77, "volume_Å3_per_atom": 12.05, "magnetic_order": "ferromagnetic", "kind_of_order_is_decided_in_this_method": false, "net_moment_μB_per_formula_unit": 13.39, "dimensions_of_bonding": 3, "is_polar": false, "nearest_neighbours_Å": {"Fe–P": 2.17, "Mo–P": 2.44}, "neighbours": {"Mo": "4 P (2 at 2.44, 1 at 2.56 and 1 at 2.62 Å), 9 Fe at 2.76 to 3.31 Å and 4 Mo (2 at 2.97 and 2 at 3.33 Å)", "Fe1": "5 P (4 at 2.51 and 1 at 2.53 Å) and 8 Fe (2 at 2.63, 4 at 2.66 and 2 at 2.84 Å)", "Fe2": "4 P (2 at 2.17 and 2 at 2.23 Å), 4 Fe (2 at 2.63 and 2 at 2.65 Å) and 4 Mo at 2.87 Å [FeP₄ tetrahedron, angles 100 to 113°]", "Fe3": "2 P at 2.31 Å, 6 Fe at 2.47 to 2.84 Å and 4 Mo (2 at 2.76, 1 at 2.95 and 1 at 3.08 Å)", "Fe4": "3 P (2 at 2.31 and 1 at 2.32 Å), 7 Fe at 2.47 to 2.66 Å and 2 Mo at 2.79 Å", "P1": "7 Fe (2 at 2.17, 4 at 2.31 and 1 at 2.53 Å) and 2 Mo at 2.56 Å [PFe₇Mo₂ tricapped trigonal prism]", "P2": "6 Fe at 2.23 to 2.51 Å and 3 Mo (2 at 2.44 and 1 at 2.62 Å)"}, "lowest_mixture_of_other_formulas": [{"formula": "Fe3P", "space_group": "I-4", "share_of_atoms": 0.364, "formation_energy_eV_per_atom": -0.264, "structure_is_from": "the Materials Project"}, {"formula": "MoP", "space_group": "P-6m2", "share_of_atoms": 0.364, "formation_energy_eV_per_atom": -0.709, "structure_is_from": "the Materials Project"}, {"formula": "Fe", "share_of_atoms": 0.273}], "energy_above_that_mixture_meV_per_atom": 62}, "notes_on_the_results": {"notes": ["Through its 4 P, Mo shares edges with 2 Mo and 4 Fe, and corners with 3 Mo (Mo–P–Mo 86 to 130°) and 17 Fe. Through its 2 to 5 P, each Fe shares edges with 0 to 4 Mo and 1 to 10 Fe, and corners with 2 to 10 Mo and 6 to 14 Fe (Fe–P–Fe 64 to 144°).", "The magnetic order is undecided, since the lowest states are too close to rank with confidence."]}, "run_times": {"relaxation_and_ground_state": ["The learned potential PET-OMat, first guess at the structure, which DFT may not use (22 atoms): 13 s on 4 vCPUs (AMD EPYC).", "r²SCAN single point, 2 runs (22 atoms): 26 s (140 k-points, light settings) and 39 s (32 k-points, spin-polarised) on 4 vCPUs (Intel Xeon).", "r²SCAN single point, 57 runs (spin-polarised): from 7 s (22 atoms, 112 k-points, light settings) to 3.7 min (44 atoms, 81 k-points, light settings) on 16 vCPUs, summing to 48 min.", "r²SCAN relaxation, 10 runs: from 13 s (22 atoms, 160 k-points, 2 steps) to 17 min (44 atoms, 80 k-points, spin-polarised, 33 steps) on 16 vCPUs, summing to 26 min.", "r²SCAN single point, 2 runs (22 atoms, spin-polarised, light settings): 6.2 min (140 k-points) and 7.3 min (112 k-points) on 16 vCPUs (Intel Xeon).", "r²SCAN single point with band energies (22 atoms, 360 k-points, bands at 174 k-points, spin-polarised): 43 s on 16 vCPUs (AMD EPYC).", "Together these used 24 vCPU-hours."]}}